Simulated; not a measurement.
{"formula": "Rb3MnH5", "space_group": "I4/mcm", "property": "phonon spectrum", "method": {"name": "harmonic phonons by finite displacements in r²SCAN", "program": "The DFT code for the forces and phonopy 4.13 for the interpolation, with our own scripts for the force constants and sums", "known_error": "In our tests of r²SCAN on magnetic insulators, mostly with a U, the highest optical frequency at Γ, without any longitudinal shift, was typically 1% from the measured one and at worst 35% (17 crystals), and the entropy, which lacks the spins' part, up to 22% too low (4)."}, "notes": ["The force constants are from frozen waves at 4 distinct wavevectors, on a superlattice that is at least 15 Å across.", "The LO–TO splitting is from Born charges and ε∞ found by perturbation theory with PBEsol+U, on the crystal as relaxed in PBEsol+U, with a U of 3.9 eV on Mn, so the longitudinal modes and the highest frequency are less sure than the rest.", "The optical frequencies at Γ are without the shift of the longitudinal modes.", "The sums over the modes are given whether or not the crystal survives to each temperature, and leave out anharmonicity, thermal expansion and the spins' part.", "An instability between the calculated wavevectors could be missed, as could a weak one to a uniform strain.", "The Debye temperature is that of a Debye spectrum with the same mean frequency, and can lie far from the usual one, which rests on the sound waves.", "The dispersion's lines are in the reciprocal axes of the conventional cell, and run from Γ up to the wave that doubles the primitive cell. A point with * is interpolated, which is least sure for the lowest branches, and can make a real mode imaginary. At ζ = 0 the longitudinal modes have their shift for that direction.", "Wavevectors q are in the reciprocal axes of the conventional cell.", "The remaining notes are on the crystal's structure and ground state.", "r²SCAN can choose the wrong magnetic order, or give one to a crystal that really has none."], "caution": "The crystal's structure or ground state is in some doubt; see the notes after the results.", "structure": {"cell": {"a": 7.91, "c": 12.045}, "sites": [["Rb", "4a", 0, 0, 0.25], ["Rb", "8h", 0.1814, 0.6814, 0], ["Mn", "4b", 0, 0.5, 0.25], ["H", "4c", 0, 0, 0], ["H", "16l", 0.125, 0.625, 0.3393]], "relaxed_in": "r²SCAN", "starting_structure": "a calculated one from the Materials Project"}, "values": {"has_imaginary_modes": false, "highest_frequency_cm-1": 1413, "optical_frequencies_at_gamma_cm-1": [38, 38, 51, 51, 56, 56, 57, 64, 66, 68, 77, 77, 80, 80, 93, 100, 100, 102, 102, 117, 125, 242, 242, 256, 280, 305, 305, 472, 475, 475, 481, 502, 514, 514, 522, 540, 566, 602, 602, 616, 642, 681, 681, 1357, 1357, 1358, 1362, 1363, 1363, 1390, 1398], "highest_longitudinal_frequency_at_gamma_cm-1": 1408, "frequencies_at_zone_boundary_cm-1": {"q = (1/2, 0, 1/2)": [36, 36, 41, 41, 52, 52, 54, 54, 63, 63, 69, 69, 71, 71, 73, 73, 90, 90, 98, 98, 101, 101, 119, 119, 264, 264, 272, 272, 286, 286, 474, 474, 498, 498, 509, 509, 534, 534, 571, 571, 609, 609, 649, 649, 674, 674, 1354, 1354, 1363, 1363, 1384, 1384, 1401, 1401], "q = (1/2, 1/2, 0)": [39, 43, 45, 48, 49, 49, 53, 56, 60, 64, 64, 70, 73, 76, 78, 80, 82, 87, 90, 100, 101, 107, 117, 120, 212, 249, 256, 269, 309, 339, 457, 487, 491, 504, 507, 512, 524, 530, 572, 580, 583, 606, 612, 631, 693, 718, 1349, 1355, 1361, 1366, 1372, 1388, 1395, 1409], "q = (0, 0, 1)": [44, 44, 46, 46, 49, 49, 58, 60, 64, 64, 64, 64, 72, 76, 82, 82, 90, 92, 92, 92, 94, 94, 115, 126, 223, 223, 235, 268, 321, 321, 483, 483, 507, 507, 510, 518, 535, 564, 564, 565, 574, 601, 601, 666, 687, 687, 1349, 1349, 1354, 1377, 1377, 1392, 1409, 1413]}, "dispersion_cm-1": {"(ζ, 0, 0)": {"ζ = 0": [0, 0, 0, 38, 38, 51, 54, 55, 55, 57, 64, 66, 68, 77, 77, 80, 80, 93, 100, 102, 102, 117, 117, 125, 242, 242, 256, 280, 305, 305, 472, 475, 481, 502, 514, 514, 522, 540, 547, 566, 602, 616, 642, 677, 681, 686, 1357, 1357, 1358, 1362, 1363, 1390, 1398, 1402], "ζ = 1/2*": [36, 39, 42, 44, 48, 55, 57, 57, 57, 60, 64, 71, 73, 74, 74, 74, 87, 89, 96, 97, 99, 108, 115, 121, 254, 267, 269, 271, 289, 294, 469, 475, 493, 501, 511, 513, 526, 549, 558, 565, 588, 642, 646, 650, 661, 689, 1350, 1356, 1357, 1368, 1384, 1385, 1396, 1405], "ζ = 1": [44, 44, 46, 46, 49, 49, 58, 60, 64, 64, 64, 64, 72, 76, 82, 82, 90, 92, 92, 92, 94, 94, 115, 126, 223, 223, 235, 268, 321, 321, 483, 483, 507, 507, 510, 518, 535, 564, 564, 565, 574, 601, 601, 666, 687, 687, 1349, 1349, 1354, 1377, 1377, 1392, 1409, 1413]}, "(ζ, ζ, 0)": {"ζ = 0": [0, 0, 0, 38, 38, 51, 54, 55, 55, 57, 64, 66, 68, 77, 77, 80, 80, 93, 100, 102, 102, 117, 117, 125, 242, 242, 256, 280, 305, 305, 472, 475, 481, 502, 514, 514, 522, 540, 547, 566, 602, 616, 642, 677, 681, 686, 1357, 1357, 1358, 1362, 1363, 1390, 1398, 1402], "ζ = 1/4*": [24, 30, 40, 41, 43, 51, 53, 57, 58, 59, 66, 67, 72, 75, 76, 76, 86, 88, 97, 101, 101, 112, 116, 122, 244, 262, 264, 271, 293, 307, 465, 481, 485, 506, 508, 514, 518, 539, 559, 573, 601, 608, 637, 647, 687, 701, 1352, 1358, 1359, 1365, 1367, 1388, 1397, 1406], "ζ = 1/2": [39, 43, 45, 48, 49, 49, 53, 56, 60, 64, 64, 70, 73, 76, 78, 80, 82, 87, 90, 100, 101, 107, 117, 120, 212, 249, 256, 269, 309, 339, 457, 487, 491, 504, 507, 512, 524, 530, 572, 580, 583, 606, 612, 631, 693, 718, 1349, 1355, 1361, 1366, 1372, 1388, 1395, 1409]}, "(0, 0, ζ)": {"ζ = 0": [0, 0, 0, 38, 38, 51, 51, 55, 55, 57, 64, 66, 68, 77, 78, 80, 80, 93, 100, 100, 102, 102, 125, 135, 242, 242, 256, 280, 305, 305, 475, 475, 481, 502, 514, 514, 522, 540, 566, 602, 602, 616, 631, 642, 681, 681, 1357, 1357, 1362, 1363, 1363, 1390, 1398, 1408], "ζ = 1/2*": [27, 27, 43, 44, 44, 52, 52, 58, 58, 59, 61, 64, 66, 80, 80, 81, 86, 90, 97, 97, 98, 98, 121, 131, 231, 231, 262, 263, 314, 314, 478, 478, 489, 512, 512, 520, 528, 537, 566, 599, 602, 602, 608, 651, 684, 684, 1352, 1352, 1358, 1371, 1371, 1391, 1404, 1411], "ζ = 1": [44, 44, 46, 46, 49, 49, 58, 60, 64, 64, 64, 64, 72, 76, 82, 82, 90, 92, 92, 92, 94, 94, 115, 126, 223, 223, 235, 268, 321, 321, 483, 483, 507, 507, 510, 518, 535, 564, 564, 565, 574, 601, 601, 666, 687, 687, 1349, 1349, 1354, 1377, 1377, 1392, 1409, 1413]}}, "density_of_states": {"bin_width_cm-1": 100, "percent_of_modes": [38, 7, 9, 2, 5, 14, 9, 1, 0, 0, 0, 0, 0, 12, 2]}, "mean_frequency_cm-1": 433, "mean_frequency_by_element_cm-1": {"Rb": 65, "Mn": 130, "H": 715}, "debye_temperature_of_the_mean_frequency_K": 831, "widest_gap_cm-1": 631, "branch_groups": [{"branches": 24, "range_cm-1": [0, 135], "kinetic_energy_percent": {"Rb": 75, "Mn": 24}}, {"branches": 6, "range_cm-1": [212, 339], "kinetic_energy_percent": {"H": 99}}, {"branches": 16, "range_cm-1": [457, 718], "kinetic_energy_percent": {"H": 99}}, {"branches": 8, "range_cm-1": [1349, 1413], "kinetic_energy_percent": {"H": 99}}], "zero_point_energy_meV_per_atom": 80.6, "vibrational_free_energy_meV_per_atom": {"50 K": 80, "100 K": 75, "200 K": 57, "298 K": 32, "600 K": -78, "1000 K": -276}, "vibrational_entropy_J_per_K_mol_atoms": {"50 K": 5.6, "100 K": 12.2, "200 K": 21.2, "298 K": 27.8, "600 K": 41.6, "1000 K": 53.2}, "isochoric_heat_capacity_J_per_K_mol_atoms": {"50 K": 7.9, "100 K": 11.1, "200 K": 15.1, "298 K": 17.7, "600 K": 21.7, "1000 K": 23.5}, "isochoric_specific_heat_at_298_K_J_per_g_K": 0.504, "mean_on_site_force_constant_N_per_m": {"Rb": 25, "Mn": 155, "H": 41}, "rms_displacement_along_one_axis_at_298_K_Å": {"Rb": 0.171, "Mn": 0.146, "H": 0.246}, "rms_displacement_along_one_axis_at_0_K_Å": {"Rb": 0.058, "Mn": 0.058, "H": 0.184}, "rms_displacement_by_axis_at_298_K_Å": {"Rb": {"c": 0.168, "perpendicular to c": 0.172}, "Mn": {"c": 0.13, "perpendicular to c": 0.154}, "H": {"c": 0.24, "perpendicular to c": 0.249}}}, "ground_state": {"method": "r²SCAN", "program": "dft", "energy_above_hull_meV_per_atom": 0, "magnetic_order": "antiferromagnetic"}, "notes_on_the_results": {"notes": ["The zone's boundary is listed only where a wave doubles the cell. The softest mode there has 89% of its kinetic energy on Rb and 11% on Mn. Rb moves furthest.", "The forces are those of its calculated antiferromagnetic order at 0 K.", "The remaining notes are on the crystal's structure and ground state.", "Without a U, the gap in r²SCAN of a compound with moments on an open d shell can be several times too narrow."]}, "run_times": {"this_property": ["r²SCAN single point (18 atoms, 4×4×4 k-mesh, spin-polarised): 35 s on 4 vCPUs (AMD EPYC).", "r²SCAN single point, 41 runs (spin-polarised): from 11 s (18 atoms, 4×4×4 k-mesh) to 43 s (36 atoms, 32 k-points) on 16 vCPUs (AMD EPYC), summing to 20 min.", "PBEsol+U single point, 2 runs (18 atoms, spin-polarised): 10 s (3×3×3 k-mesh) and 17 s (5×5×5 k-mesh) on 4 vCPUs (AMD EPYC).", "PBEsol+U relaxation (18 atoms, 3×3×3 k-mesh, spin-polarised, 6 steps): 20 s on 4 vCPUs (AMD EPYC).", "PBEsol+U single point with band energies (18 atoms, 5×5×5 k-mesh, bands at 29 k-points, spin-polarised): 15 s on 16 vCPUs (AMD EPYC).", "PBEsol+U single point with band energies (18 atoms, 5×5×5 k-mesh, bands at 10 k-points, spin-polarised): 21 s on 4 vCPUs (AMD EPYC).", "PBEsol+U DFPT permittivity and Born charges with their ground state (18 atoms, 75 k-points, further k-points of its own for the field's response, spin-polarised): 26 s on 16 vCPUs (AMD EPYC).", "phonopy, phonon spectrum and thermal properties from given force constants (18 atoms): 4 s on 4 vCPUs (AMD EPYC).", "phonopy, phonon density of states from given force constants (18 atoms): 2 s on 4 vCPUs (AMD EPYC).", "phonopy, phonon dispersion from given force constants (18 atoms): 2 s on 4 vCPUs (AMD EPYC).", "Together these used 5.8 vCPU-hours."]}}